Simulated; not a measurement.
{"formula": "LaAgSb2", "space_group": "P4/nmm", "property": "relaxed structure and formation energy", "method": {"name": "r²SCAN+rVV10", "program": "dft", "known_error": "On compounds with a large volume per atom in our tests, it missed measured formation enthalpies by 0.06 eV per atom and volumes by 1.7% on average."}, "notes": ["A learned potential took the relaxation's first steps, and DFT finished it. No distortion of lower symmetry was looked for, except any that an order of spins or orbitals brings, so the crystal may be unstable against one.", "The values with spin–orbit coupling rest on a further run, with no atom moved. All the others leave it out.", "The hull is built from a list of measured and predicted phases of these elements, in the same method. Most of those were relaxed by a learned potential and then loosely by DFT, which in a few left the potential's cell as it was.", "In our tests the cohesive energies of 22 transition metals missed by 0.4 eV per atom on average, and a compound carries its elements' errors in proportion.", "The states at the Fermi level are averaged over about 0.1 eV.", "A label such as Sb1 counts that element's sites, in the structure's order.", "The formation energy is relative to double hcp La, fcc Ag and rhombohedral Sb.", "Our list of phases has no other structure of this formula, so none was compared."], "values": {"formation_energy_eV_per_atom": -0.86, "energy_above_hull_meV_per_atom": 0, "cohesive_energy_eV_per_atom": 4.11, "band_gap_eV": 0.0, "states_at_fermi_level_per_eV_per_atom": 0.17, "unenhanced_sommerfeld_coefficient_mJ_per_K2_per_mol_of_atoms": 0.39, "density_g_per_cm3": 7.7, "volume_Å3_per_atom": 26.42, "magnetic_order": "none", "formation_energy_with_spin_orbit_eV_per_atom": -0.863, "band_gap_with_spin_orbit_eV": 0.0, "states_at_fermi_level_with_spin_orbit_per_eV_per_atom": 0.16, "dimensions_of_bonding": 3, "is_polar": false, "nearest_neighbours_Å": {"Ag–Sb": 2.87, "Sb–Sb": 3.1, "La–Sb": 3.27}, "neighbours": {"La": "8 Sb (4 at 3.27 and 4 at 3.42 Å) and 4 Ag at 3.61 Å [distorted cuboctahedron]", "Ag": "4 Sb at 2.87 Å, 4 Ag at 3.10 Å and 4 La at 3.61 Å", "Sb1": "4 Sb at 3.10 Å and 4 La at 3.42 Å", "Sb2": "4 Ag at 2.87 Å and 4 La at 3.27 Å"}, "lowest_mixture_of_other_formulas": [{"formula": "LaAg2Sb2", "space_group": "Cmcm", "share_of_atoms": 0.625, "formation_energy_eV_per_atom": -0.649, "structure_is_from": "Alexandria"}, {"formula": "LaSb2", "space_group": "Cmce", "share_of_atoms": 0.375, "formation_energy_eV_per_atom": -1.043, "structure_is_from": "the Materials Project"}], "energy_above_that_mixture_meV_per_atom": -63}, "measured": ["The measured bulk modulus is 74 ± 3 GPa, at room temperature, by x-ray diffraction under pressure, on a powder (Bud’ko et al., Physical Review B, 2006).", "The measured Debye temperature is 260 K, from the low-temperature heat capacity, on a single crystal (Akiba et al., arXiv:2210.07175, 2022).", "The measured electron–phonon coupling is 0.34, from the critical temperature, with μ* = 0.1, by McMillan's formula, on a single crystal (Akiba et al., arXiv:2210.07175, 2022).", "The measured superconducting critical temperature is 0.27 K, within the charge-density-wave state, by relaxation calorimetry, on a single crystal (Akiba et al., arXiv:2210.07175, 2022).", "The measured Sommerfeld coefficient is 1.95 mJ/K² per mole of formula units, within the charge-density-wave state, above 1 K, by relaxation calorimetry, on a single crystal (Akiba et al., arXiv:2210.07175, 2022).", "Measured: Sommerfeld coefficient 0.487 mJ/(K² mol of atoms) (within the charge-density-wave state, above 1 K, by relaxation calorimetry, on a single crystal)."], "structure": {"origin_choice": 2, "cell": {"a": 4.389, "c": 10.974}, "sites": [["La", "2c", 0.25, 0.25, 0.2612], ["Ag", "2a", 0.75, 0.25, 0], ["Sb", "2b", 0.75, 0.25, 0.5], ["Sb", "2c", 0.25, 0.25, 0.8319]], "relaxed_in": "r²SCAN+rVV10", "before_relaxation": {"source": "a calculated one from the Materials Project", "space_group": "P4/nmm", "origin_choice": 2, "cell": {"a": 4.403, "c": 11.067}, "sites": [["La", "2c", 0.25, 0.25, 0.263], ["Ag", "2a", 0.75, 0.25, 0], ["Sb", "2b", 0.75, 0.25, 0.5], ["Sb", "2c", 0.25, 0.25, 0.8333]]}}, "notes_on_the_results": {"notes": ["The relaxed crystal is itself among the listed phases, one from the Materials Project, and the Materials Project or the COD lists a sample in its space group.", "No lower state came from starting with parallel spins.", "Its electrons could fill whole bands, but these overlap the next by at least 0.80 eV."]}, "run_times": {"relaxation_and_ground_state": ["r²SCAN+rVV10 single point, 5 runs (8 atoms): from 7 s (144 k-points, light settings) to 23 s (144 k-points, spin-polarised, light settings) on 4 vCPUs (AMD EPYC), summing to 83 s.", "r²SCAN+rVV10 relaxation, 2 runs (8 atoms): 21 s (384 k-points, 4 steps) and 44 s (196 k-points, 5 steps) on 16 vCPUs.", "r²SCAN+rVV10 single point with band energies (8 atoms, 200 k-points, bands at 121 k-points): 8 s on 16 vCPUs (AMD EPYC).", "r²SCAN+rVV10 single point with density of states (8 atoms, 147 k-points, 1,176-point k-mesh for the density of states): 8 s on 16 vCPUs (AMD EPYC).", "r²SCAN+rVV10+SOC single point with density of states (8 atoms, 147 k-points, 1,176-point k-mesh for the density of states): 74 s on 16 vCPUs (AMD EPYC).", "Together these used 47 vCPU-minutes."]}}